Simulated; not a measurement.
{"formula": "Ni3VTe2S2", "space_group": "Cmm2", "property": "magnetic ground state among collinear orders", "method": {"name": "r²SCAN", "program": "dft", "known_error": "On metals of V to Ni other than oxides and halides in our tests, it told rightly whether a magnet has a net moment or is an antiferromagnet in 82 of 96, made strong magnets' net moments 14% too large on average, and gave moments to 13 of 22 that have no magnetic order. Its competing phases and elements may have used any of our builds. Put on one zero, their energies agreed within 0.13 meV per atom in nine of ten, but about one magnetic run in fifty ended in another state."}, "notes": ["The moments are spins alone, and a site's is that within a sphere whose radius is about 0.4 of its atom's shortest bond.", "A label such as Ni1 counts that element's sites, in the structure's order.", "The values with spin–orbit coupling rest on a further run, with no atom moved and the spins started along c. All the others leave it out.", "Moments that are too large can reverse the polarisation's sign, as they do in iron.", "In our tests r²SCAN made most magnetic metals' net moments too large, a few by over half. A weak moment can be several times too large, and even a large one may not be real.", "Without a U, r²SCAN can turn an insulating sulfide or selenide with moments into a metal, as r²SCAN did GaV₄S₈ in our tests, though most such metals had no gap in HSE06 either."], "caution": "Some of these results are doubtful; see the notes after them.", "structure": {"cell": {"a": 7.646, "b": 7.784, "c": 5.462}, "sites": [["Ni", "2a", 0, 0, 0], ["Ni", "4c", 0.25, 0.25, 0.444], ["V", "2a", 0, 0, 0.4819], ["Te", "4e", 0, 0.2685, 0.7445], ["S", "4d", 0.2317, 0, 0.2456]], "relaxed_in": "r²SCAN", "starting_structure": "a calculated one from the Open Quantum Materials Database"}, "values": {"magnetic_order": "ferromagnetic", "kind_of_order_is_decided_in_this_method": false, "net_moment_μB_per_formula_unit": 2.02, "magnetisation_T": 0.15, "site_moments_μB": {"Ni1": 0.49, "Ni2": 0.45, "V": 0.21, "Te": 0.04, "S": 0.04}, "spin_polarisation_at_fermi_level_percent": -10, "with_spin_orbit": {"sizes_of_spin_moments_μB": {"Ni": 0.43, "V": 0.25}, "net_spin_moment_μB_per_formula_unit": 1.94}, "without_it_on_the_same_k_points": {"sizes_of_spin_moments_μB": {"Ni": 0.44, "V": 0.25}, "net_spin_moment_μB_per_formula_unit": 1.95}, "list_of_orders": [{"order": "parallel spins", "energy_meV_per_magnetic_atom": 0}, {"order": "spins opposed in none of the Ni1–Ni2 pairs at 3.66 Å, none of the Ni2–Ni2 pairs at 3.85 Å, none at 3.88 Å and all of the Ni1–Ni2 pairs at 4.08 Å (no moment on V)", "energy_meV_per_magnetic_atom": 5.3}, {"order": "spins opposed in half of the Ni1–Ni2 pairs at 3.66 Å, all of the Ni2–Ni2 pairs at 3.85 Å, none at 3.88 Å and half of the Ni1–Ni2 pairs at 4.08 Å (0.4 μB on Ni and no moment on V)", "energy_meV_per_magnetic_atom": 8.2}]}, "ground_state": {"method": "r²SCAN", "program": "dft", "energy_above_hull_meV_per_atom": 86}, "notes_on_the_results": {"notes": ["By their coarse meshes of k-points, the list's energies can be several meV off.", "The polarisation is averaged over about 0.1 eV, and is negative since it favours the minority spin.", "The magnetic order is undecided, since the lowest states are too close to rank with confidence. One of them has opposed spins and no net moment, and the values are for another. DFT often gives a metal weak moments that the real one lacks, so this one's may not be real.", "This is the lowest state found from 19 collinear starts. The list's distances and energies, per Ni, are from rougher runs with fewer k-points, on the structure relaxed from parallel spins. With the two compared states relaxed and with the full k-points, the best other state lies 1.2 meV per Ni higher. The list leaves out further states, from +8.2 up."]}}